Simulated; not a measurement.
{"formula": "Ba2ScTaO6", "space_group": "Fm-3m", "property": "phonon spectrum", "method": {"name": "harmonic phonons by finite displacements in r²SCAN", "program": "The DFT code for the forces and phonopy 4.13 for the interpolation, with our own scripts for the force constants and sums", "known_error": "In our tests of r²SCAN on insulators without moments, the highest optical frequency at Γ, without any longitudinal shift, was typically 1.3% from the measured one (91 crystals) and the entropy at 298 K 1.2% (62), with nine in ten within about 6 and 4%, but one soft polar mode was 30% too low."}, "notes": ["The force constants are from frozen waves at 8 distinct wavevectors, on a superlattice that is at least 23 Å across.", "The LO–TO splitting is from Born charges and ε∞ found by perturbation theory with r²SCAN.", "The sums over the modes are given whether or not the crystal survives to each temperature, and leave out anharmonicity and thermal expansion.", "An instability between the calculated wavevectors could be missed, as could a weak one to a uniform strain.", "The Debye temperature is that of a Debye spectrum with the same mean frequency, and can lie far from the usual one, which rests on the sound waves.", "The dispersion's lines are in the reciprocal axes of the conventional cell, and run from Γ up to the wave that doubles the primitive cell. At ζ = 0 the longitudinal modes have their shift for that direction.", "The values leave out spin–orbit coupling.", "The remaining notes are on the crystal's structure and ground state.", "In a wide-gap oxide of Ti, V, Nb, Ta, Mo or W, the gap in r²SCAN is typically 0 to 15% below the measured edge of absorption, by our tests."], "values": {"has_imaginary_modes": false, "highest_frequency_cm-1": 812, "optical_frequencies_at_gamma_cm-1": [112, 112, 112, 116, 116, 116, 127, 127, 127, 215, 215, 215, 244, 244, 244, 316, 316, 316, 405, 405, 405, 520, 520, 520, 537, 537, 812], "frequencies_at_zone_boundary_cm-1": {"L": [86, 86, 94, 97, 97, 105, 149, 149, 176, 182, 184, 184, 210, 257, 257, 290, 293, 293, 324, 324, 375, 375, 422, 456, 503, 503, 551, 551, 730, 789], "X": [92, 92, 93, 94, 94, 126, 126, 134, 141, 144, 236, 236, 240, 241, 241, 266, 266, 279, 349, 349, 371, 371, 446, 450, 497, 502, 502, 547, 716, 787]}, "dispersion_cm-1": {"(ζ, 0, 0)": {"ζ = 0": [0, 0, 0, 112, 112, 112, 116, 116, 116, 127, 127, 140, 215, 215, 244, 244, 244, 315, 316, 316, 405, 405, 405, 429, 520, 520, 537, 537, 693, 812], "ζ = 1/2": [65, 65, 105, 105, 105, 108, 127, 129, 129, 165, 175, 175, 228, 228, 263, 263, 264, 264, 326, 326, 392, 392, 426, 444, 512, 512, 524, 542, 707, 801], "ζ = 1": [92, 92, 93, 94, 94, 126, 126, 134, 141, 144, 236, 236, 240, 241, 241, 266, 266, 279, 349, 349, 371, 371, 446, 450, 497, 502, 502, 547, 716, 787]}, "(ζ, ζ, 0)": {"ζ = 0": [0, 0, 0, 112, 112, 112, 116, 116, 116, 127, 127, 140, 215, 215, 244, 244, 244, 315, 316, 316, 405, 405, 405, 429, 520, 520, 537, 537, 693, 812], "ζ = 1/2": [78, 80, 94, 99, 105, 114, 133, 149, 166, 177, 183, 185, 229, 252, 265, 267, 278, 313, 318, 329, 366, 382, 437, 447, 501, 505, 536, 552, 723, 790], "ζ = 1": [92, 92, 93, 94, 94, 126, 126, 134, 141, 144, 236, 236, 240, 241, 241, 266, 266, 279, 349, 349, 371, 371, 446, 450, 497, 502, 502, 547, 716, 787]}, "(ζ, ζ, ζ)": {"ζ = 0": [0, 0, 0, 112, 112, 112, 116, 116, 116, 127, 127, 140, 215, 215, 244, 244, 244, 315, 316, 316, 405, 405, 405, 429, 520, 520, 537, 537, 693, 812], "ζ = 1/4": [58, 58, 99, 103, 110, 110, 137, 137, 139, 143, 153, 153, 233, 239, 239, 277, 277, 306, 306, 306, 395, 395, 413, 444, 510, 510, 546, 546, 709, 803], "ζ = 1/2": [86, 86, 94, 97, 97, 105, 149, 149, 176, 182, 184, 184, 210, 257, 257, 290, 293, 293, 324, 324, 375, 375, 422, 456, 503, 503, 551, 551, 730, 789]}}, "density_of_states": {"bin_width_cm-1": 50, "percent_of_modes": [0, 13, 14, 9, 10, 11, 8, 7, 5, 3, 10, 2, 0, 0, 3, 3, 0]}, "mean_frequency_cm-1": 301, "mean_frequency_by_element_cm-1": {"Ba": 107, "Sc": 284, "Ta": 181, "O": 388}, "debye_temperature_of_the_mean_frequency_K": 577, "widest_gap_cm-1": 140, "branch_groups": [{"branches": 24, "range_cm-1": [0, 456], "kinetic_energy_percent": {"O": 51, "Ba": 25, "Sc": 12, "Ta": 12}}, {"branches": 4, "range_cm-1": [497, 553], "kinetic_energy_percent": {"O": 98}}, {"branches": 1, "range_cm-1": [693, 730], "kinetic_energy_percent": {"O": 96}}, {"branches": 1, "range_cm-1": [781, 812], "kinetic_energy_percent": {"O": 99}}], "zero_point_energy_meV_per_atom": 55.9, "vibrational_free_energy_meV_per_atom": {"50 K": 56, "100 K": 54, "200 K": 42, "298 K": 22, "600 K": -78, "1000 K": -267}, "vibrational_entropy_J_per_K_mol_atoms": {"50 K": 1.7, "100 K": 6.5, "200 K": 15.9, "298 K": 23.4, "600 K": 39.0, "1000 K": 51.2}, "isochoric_heat_capacity_J_per_K_mol_atoms": {"50 K": 4.1, "100 K": 10.0, "200 K": 17.1, "298 K": 20.4, "600 K": 23.6, "1000 K": 24.4}, "isochoric_specific_heat_at_298_K_J_per_g_K": 0.342, "mean_on_site_force_constant_N_per_m": {"Ba": 109, "Sc": 235, "Ta": 468, "O": 172}, "rms_displacement_along_one_axis_at_298_K_Å": {"Ba": 0.076, "Sc": 0.061, "Ta": 0.052, "O": 0.084}, "rms_displacement_along_one_axis_at_0_K_Å": {"Ba": 0.035, "Sc": 0.039, "Ta": 0.026, "O": 0.059}}, "structure": {"cell": {"a": 8.237}, "sites": [["Ba", "8c", 0.25, 0.25, 0.25], ["Sc", "4a", 0, 0, 0], ["Ta", "4b", 0.5, 0.5, 0.5], ["O", "24e", 0.2574, 0, 0]], "relaxed_in": "r²SCAN", "starting_structure": "a calculated one from the Materials Project"}, "ground_state": {"method": "r²SCAN", "program": "dft", "energy_above_hull_meV_per_atom": 0, "magnetic_order": "none"}, "notes_on_the_results": {"notes": ["The optical frequencies at Γ are without the shift of the longitudinal modes, which takes none above the highest.", "The zone's boundary is listed only where a wave doubles the cell. The softest mode there has 76% of its kinetic energy on Ba and 20% on Ta, and moves the atoms mostly across the wavevector. Ba moves furthest."]}, "run_times": {"this_property": ["r²SCAN single point, 13 runs: from 7 s (10 atoms, 4×4×4 k-mesh) to 27 s (20 atoms, 32 k-points) on 4 vCPUs (AMD EPYC), summing to 4.0 min.", "r²SCAN single point, 25 runs (40 atoms, 16 k-points): 11 to 25 s each on 16 vCPUs (AMD EPYC), summing to 7.0 min.", "r²SCAN DFPT permittivity and Born charges with their ground state (10 atoms, 4×4×4 k-mesh, further k-points of its own for the field's response): 13 s on 4 vCPUs (AMD EPYC).", "phonopy, phonon spectrum and thermal properties from given force constants (10 atoms): 3 s on 4 vCPUs (AMD EPYC).", "phonopy, phonon density of states from given force constants (10 atoms): 3 s on 4 vCPUs (AMD EPYC).", "phonopy, phonon dispersion from given force constants (10 atoms): 2 s on 4 vCPUs (AMD EPYC).", "Together these used 2.2 vCPU-hours."]}}